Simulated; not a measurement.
{"material": "amorphous Ge₄₄Se₄₄Te₁₂", "nominal_atomic_percent": {"Ge": 44.0, "Se": 44.0, "Te": 12.0}, "how_its_cells_were_made": "A learned potential (a NEP) cooled 6 melts of about 100 atoms (starting temperature 1200 K) at 0.7 K/ps, under 0.3 GPa, and another, PET-MAD, annealed them. VASP, in r²SCAN+rVV10 without spin, then relaxed each glass's atoms and volume at 0 K. The melts were cooled under a load, which was chosen to bring six trial glasses near their measured densities. So fast a quench leaves more disorder than a real glass has, and the composition may really crystallise or unmix.", "cell": "Number 4 of 6. One cell's values scatter about the glass's.", "atoms_in_the_cell": {"Ge": 44, "Se": 44, "Te": 12}, "structure": {"method": "A learned potential's quench, last relaxed in r²SCAN+rVV10 by our DFT code.", "cubic_cell_side_angstrom": 14.192, "positions_angstrom": {"Ge": [[13.03, 1.04, 5.78], [7.25, 7.51, 4.09], [8.26, 7.11, 0.65], [11.44, 7.73, 13.34], [7.62, 3.07, 1.47], [8.02, 13.25, 4.76], [10.51, 3.2, 7.47], [13.04, 11.48, 9.39], [9.9, 9.1, 10.15], [3.94, 9.96, 12.69], [11.88, 3.95, 0.92], [14.15, 6.3, 6.18], [4.87, 13.08, 13.08], [11.54, 0.65, 11.99], [0.43, 0.07, 2.26], [5.73, 2.22, 12.44], [4.46, 4.98, 6.71], [6.92, 8.33, 7.21], [5.15, 10.82, 5.26], [11.97, 2.83, 4.27], [8.01, 1.06, 6.4], [4.43, 0.34, 6.18], [11.27, 13.77, 2.2], [12.59, 4.69, 11.54], [8.74, 10.74, 5.44], [1.89, 3.38, 3.65], [4.63, 7.79, 9.86], [1.2, 6.2, 8.96], [8.55, 12.5, 9.83], [11.29, 8.68, 1.45], [1.61, 13.31, 8.4], [0.82, 0.4, 12.94], [9.74, 11.34, 13.1], [14.1, 9.09, 8.82], [13.82, 7.95, 4.22], [5.55, 2.23, 8.65], [5.01, 5.1, 1.16], [3.76, 11.21, 10.57], [0.88, 10.47, 2.52], [11.7, 10.88, 4.24], [11.81, 5.36, 9.23], [3.14, 2.53, 0.62], [2.5, 13.02, 13.85], [0.46, 1.55, 10.72]], "Se": [[3.42, 2.37, 12.23], [12.83, 3.67, 7.87], [8.88, 7.73, 6.14], [12.56, 0.78, 9.89], [11.44, 7.7, 3.59], [3.71, 5.68, 9.15], [6.95, 7.43, 9.39], [9.48, 13.71, 11.95], [6.88, 10.75, 7.23], [5.57, 13.18, 4.34], [3.93, 9.77, 8.72], [5.6, 11.02, 14.03], [3.17, 12.49, 6.87], [6.52, 4.28, 13.58], [7.16, 2.21, 10.61], [2.13, 4.8, 5.76], [12.94, 13.46, 13.31], [13.75, 12.73, 7.41], [10.74, 2.11, 2.27], [6.95, 10.04, 3.72], [6.35, 14.12, 7.81], [0.61, 3.85, 11.37], [6.28, 0.53, 14.06], [0.88, 7.94, 10.69], [0.6, 2.08, 0.51], [13.98, 10.28, 5.02], [13.21, 6.14, 13.35], [9.0, 9.3, 1.28], [6.93, 3.21, 6.75], [0.89, 8.04, 2.2], [5.79, 3.91, 3.02], [9.96, 0.92, 7.85], [1.5, 8.06, 7.19], [1.02, 1.08, 4.49], [1.52, 12.12, 10.51], [2.79, 13.57, 1.92], [5.23, 13.06, 10.71], [11.57, 13.46, 4.67], [1.93, 1.43, 8.87], [8.09, 10.55, 11.38], [10.02, 3.87, 5.26], [9.53, 4.71, 9.03], [4.42, 7.7, 12.24], [2.77, 5.05, 0.62]], "Te": [[9.41, 5.13, 1.99], [5.74, 7.58, 1.26], [13.68, 4.61, 3.26], [12.46, 11.0, 1.47], [11.96, 9.87, 11.89], [1.58, 10.51, 13.69], [9.19, 6.77, 12.38], [10.69, 3.08, 12.58], [8.63, 13.18, 2.21], [4.9, 7.52, 5.68], [11.88, 7.7, 8.14], [10.51, 11.14, 8.34]]}}, "density": {"method": "The volume that VASP's r²SCAN+rVV10 gave after the learned potential's quench.", "known_error": "It was about 4% under the measured density in 32 chalcogenide glasses and films.", "g_per_cm3": 4.76}, "thermal_conductivity": {"method": "Calculated by the harmonic theory of Allen and Feldman, in r²SCAN+rVV10 without spin, by our plane-wave PAW DFT code. That relaxed the cell's atoms again at its volume, to 0.003 eV/Å, and found its force constants by perturbation theory, at 300 eV and Γ. They were interpolated to 4×4×4 wavevectors, with the long-ranged forces of the Born charges. A mode's diffusivity sums its couplings to the others by the heat flux, and we gave that sum's delta function a Gaussian's standard deviation of 0.39 meV, which is four spacings of the lower half of the modes. The modes have Bose–Einstein statistics, and the structure is frozen at every temperature. Anharmonicity, the long free paths of sound waves, any electrons' heat and a film's interfaces are left out.", "known_error": "It usually reads low, and it failed its check on changes. For about 35 chalcogenide glasses and films at room temperature, it gave a median of about 0.75 of the measured value, and 0.6 to 1.15 for eight in ten. Most bulk selenides read about 0.7, as did Ge₂Sb₂Te₅, the best-measured film, while one laboratory's films and two Te-rich glasses mostly read high. It followed the changes among bulk Ge–Ga–Se glasses, but among like tellurides it did worse than assuming none. Other temperatures are unchecked, and many such glasses soften or crystallise below 600 K.", "at_300_k_w_per_m_k": 0.158, "along_x_y_and_z_at_300_k_w_per_m_k": [0.149, 0.171, 0.153], "by_temperature_w_per_m_k": {"100 K": 0.142, "150 K": 0.151, "200 K": 0.155, "250 K": 0.157, "300 K": 0.158, "400 K": 0.159, "500 K": 0.16, "600 K": 0.16}}, "dielectric_response": {"method": "Perturbation theory in r²SCAN+rVV10 by our DFT code, on one shifted k-point, with the ions' part from the harmonic modes at Γ. One soft mode can dominate that part in a cell.", "known_error": "These weren't checked against measurements, and defect levels in a quenched cell's gap can inflate them. In 99 chalcogenide cells the electronic constant was a median 6% above that of a method in VASP, and the static one 9%. In this cell, the program warned that the k-points may be too few for this response.", "electronic_dielectric_constant": 10.9, "static_dielectric_constant": 19.5, "mean_born_charges_e": {"Ge": 2.14, "Se": -1.76, "Te": -1.4}}, "run_times": ["r²SCAN+rVV10 relaxation, perturbation theory with a field and Allen–Feldman sums in our DFT code (100 atoms): 1,110 s on 16 vCPUs (AMD EPYC)."]}